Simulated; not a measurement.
{"formula": "Al2O3", "space_group": "C2/c", "property": "spin–orbit splittings at the band edges", "method": {"name": "r²SCAN with spin–orbit coupling", "program": "dft", "known_error": "In our tests on 11 semiconductors with no atom heavier than tellurium, r²SCAN's split-off energies were typically 5% under the measured ones (in Carrier and Wei, arXiv:cond-mat/0403409), while its gaps are usually too narrow, and its spin splittings have had only one test against measurement (Sakano et al., arXiv:1205.3005)."}, "notes": ["The bands, and so the gap, were made self-consistent with spin–orbit coupling, with no atom moved.", "The crystal has an inversion, which with time reversal keeps every level twofold, so no band's spins are split.", "Coordinates of k are in the reciprocal axes of the conventional cell.", "The remaining notes are on the crystal's structure and ground state.", "The gap in r²SCAN is typically 20 to 30% too narrow, by our tests."], "structure": {"cell": {"a": 8.741, "b": 5.706, "c": 5.091, "beta": 114.39}, "sites": [["Al", "8f", 0.1652, 0.0909, 0.0797], ["O", "4e", 0, 0.0413, 0.25], ["O", "8f", 0.2141, 0.3906, 0.1508]], "relaxed_in": "r²SCAN", "starting_structure": "a calculated one from the Materials Project"}, "values": {"r²SCAN_gap_without_the_coupling_eV": 5.43, "r²SCAN_gap_with_the_coupling_eV": 5.43, "valence_top_at": "near k = (0.21, 0, −0.06)", "conduction_bottom_at": "Γ", "valence_spin_splitting_meV": 0, "valence_spin_splitting_coefficient_α_eV_Å": 0, "conduction_spin_splitting_meV": 0, "conduction_spin_splitting_coefficient_α_eV_Å": 0}, "measured": ["Measured on Al2O3 (α, R-3c): band gap 8.8 eV (direct).", "Measured on Al2O3 (α, R-3c): band gap 8.8 eV (300 K)."], "ground_state": {"method": "r²SCAN", "program": "dft", "energy_above_hull_meV_per_atom": 141, "magnetic_order": "none"}, "notes_on_the_results": {"notes": ["Without the coupling, neither edge is a threefold level that lies clear of the other bands, so no split-off energy is given.", "The remaining notes are on the crystal's structure and ground state.", "The crystal lies 141 meV per atom above another structure of this formula, a measured one (COD 2300448) in space group R-3c."]}, "run_times": {"this_property": ["r²SCAN+SOC single point with band energies (10 atoms, 80 k-points, with a search for the band edges over many further k-points): 8 s on 16 vCPUs (Intel Xeon)."]}}